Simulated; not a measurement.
{"formula": "Y2CrVO8", "space_group": "F222", "property": "phonon spectrum", "method": {"name": "harmonic phonons by finite displacements in r²SCAN+U", "program": "The DFT code for the forces and phonopy 4.13 for the dynamical matrices, with our own scripts for the force constants, their interpolation and the sums", "known_error": "In our tests of r²SCAN on magnetic insulators, mostly with a U, the highest optical frequency at Γ, without any longitudinal shift, was typically 1% from the measured one and at worst 35% (17 crystals), and the entropy, which lacks the spins' part, up to 22% too low (4). Those tests had phonopy's usual interpolation, and not this one, which hasn't been tested against measurement. It's least sure for the softest sound waves, which it can make too stiff or too soft, and so for the displacements, above all in layers, chains or molecules."}, "notes": ["The force constants are from frozen waves at 5 distinct wavevectors, on a superlattice that is at least 11 Å across.", "The LO–TO splitting is from Born charges and ε∞ found by perturbation theory with PBEsol+U, on the crystal as relaxed in PBEsol+U, with a U of 2.8 eV on Cr and 2.4 eV on V, so the longitudinal modes and the highest frequency are less sure than the rest.", "The optical frequencies at Γ are without the shift of the longitudinal modes.", "The sums over the modes are given whether or not the crystal survives to each temperature, and leave out anharmonicity, thermal expansion and the spins' part.", "An instability between the calculated wavevectors could be missed, as could a weak one to a uniform strain.", "The Debye temperature is that of a Debye spectrum with the same mean frequency, and can lie far from the usual one, which rests on the sound waves.", "Wavevectors q are in the reciprocal axes of the conventional cell.", "The remaining notes are on the crystal's structure and ground state.", "r²SCAN+U can choose the wrong magnetic order, or give one to a crystal that really has none.", "With a U, an order of the d orbitals can distort a crystal far more than it really does."], "caution": "Some of these results are doubtful; see the notes after them.", "structure": {"cell": {"a": 6.266, "b": 10.028, "c": 10.113}, "sites": [["Y", "4a", 0, 0, 0], ["Y", "4c", 0.25, 0.25, 0.25], ["Cr", "4b", 0, 0, 0.5], ["V", "4d", 0.25, 0.25, 0.75], ["O", "16k", 0.0752, 0.1568, 0.8407], ["O", "16k", 0.1731, 0.0953, 0.4125]], "relaxed_in": "r²SCAN+U (U = 1 eV on Cr and 1 eV on V)", "starting_structure": "a calculated one, made by putting other elements into a structure from the Materials Project or the Crystallography Open Database and relaxing it with the learned potential PET-OMat"}, "values": {"has_imaginary_modes": false, "highest_frequency_cm-1": 952, "optical_frequencies_at_gamma_cm-1": [90, 134, 135, 156, 165, 168, 183, 198, 199, 223, 251, 255, 256, 266, 267, 275, 296, 317, 338, 378, 382, 394, 410, 456, 477, 754, 796, 806, 827, 833, 865, 881, 910], "highest_longitudinal_frequency_at_gamma_cm-1": 936, "frequencies_at_zone_boundary_cm-1": {"q = (1, 0, 0)": [60, 62, 121, 125, 145, 158, 177, 177, 182, 183, 189, 189, 239, 254, 264, 269, 273, 277, 278, 289, 290, 300, 371, 377, 404, 411, 423, 488, 744, 801, 844, 863, 876, 879, 901, 904], "q = (1/2, 1/2, 1/2)": [87, 107, 124, 130, 134, 138, 162, 167, 195, 205, 216, 220, 238, 254, 258, 258, 270, 279, 293, 306, 318, 339, 347, 366, 392, 413, 431, 498, 764, 782, 815, 832, 860, 874, 903, 952], "q = (0, 1, 0)": [94, 98, 131, 135, 159, 164, 164, 173, 176, 176, 199, 205, 219, 234, 245, 256, 258, 264, 299, 305, 329, 333, 342, 347, 423, 424, 438, 476, 758, 796, 830, 834, 863, 896, 911, 927], "q = (0, 0, 1)": [94, 101, 136, 139, 164, 166, 166, 166, 168, 172, 200, 202, 220, 242, 244, 260, 265, 268, 289, 303, 337, 340, 345, 351, 423, 424, 425, 476, 790, 824, 828, 859, 866, 870, 899, 911]}, "dispersion_cm-1": {"(ζ, 0, 0)": {"ζ = 0": [0, 0, 0, 90, 134, 135, 157, 165, 168, 183, 198, 199, 251, 255, 256, 266, 267, 275, 296, 317, 338, 350, 378, 382, 394, 419, 456, 478, 754, 806, 815, 833, 865, 881, 910, 936], "ζ = 1/2*": [86, 90, 105, 108, 114, 137, 142, 179, 200, 202, 223, 223, 230, 261, 262, 269, 280, 288, 300, 307, 315, 331, 344, 355, 376, 415, 434, 505, 758, 790, 814, 830, 865, 872, 903, 952], "ζ = 1": [60, 62, 121, 125, 145, 158, 177, 177, 182, 183, 189, 189, 239, 254, 264, 269, 273, 277, 278, 289, 290, 300, 371, 377, 404, 411, 423, 488, 744, 801, 844, 863, 876, 879, 901, 904]}, "(0, ζ, 0)": {"ζ = 0": [0, 0, 0, 90, 134, 135, 156, 165, 168, 183, 199, 223, 233, 251, 255, 256, 266, 267, 296, 304, 320, 338, 378, 382, 395, 410, 456, 477, 754, 796, 827, 833, 859, 881, 910, 925], "ζ = 1/2*": [56, 71, 97, 112, 141, 144, 156, 172, 174, 181, 196, 224, 225, 243, 252, 252, 261, 279, 298, 300, 315, 329, 363, 378, 398, 419, 451, 477, 756, 796, 827, 835, 866, 884, 906, 930], "ζ = 1": [94, 98, 131, 135, 159, 164, 164, 173, 176, 176, 199, 205, 219, 234, 245, 256, 258, 264, 299, 305, 329, 333, 342, 347, 423, 424, 438, 476, 758, 796, 830, 834, 863, 896, 911, 927]}, "(0, 0, ζ)": {"ζ = 0": [0, 0, 0, 90, 134, 136, 156, 165, 169, 183, 198, 223, 223, 251, 256, 256, 266, 275, 296, 313, 317, 338, 378, 383, 394, 410, 456, 477, 796, 806, 816, 827, 865, 881, 908, 910], "ζ = 1/2*": [57, 70, 99, 114, 140, 145, 159, 170, 176, 178, 194, 221, 225, 248, 251, 254, 264, 282, 285, 316, 320, 328, 369, 374, 395, 420, 447, 477, 792, 817, 827, 836, 863, 879, 901, 915], "ζ = 1": [94, 101, 136, 139, 164, 166, 166, 166, 168, 172, 200, 202, 220, 242, 244, 260, 265, 268, 289, 303, 337, 340, 345, 351, 423, 424, 425, 476, 790, 824, 828, 859, 866, 870, 899, 911]}}, "density_of_states": {"bin_width_cm-1": 50, "percent_of_modes": [0, 3, 12, 13, 9, 15, 9, 7, 6, 3, 0, 0, 0, 0, 0, 5, 6, 6, 5, 0]}, "mean_frequency_cm-1": 386, "mean_frequency_by_element_cm-1": {"Y": 181, "Cr": 401, "V": 431, "O": 429}, "debye_temperature_of_the_mean_frequency_K": 740, "widest_gap_cm-1": 239, "branch_groups": [{"branches": 27, "range_cm-1": [0, 456], "kinetic_energy_percent": {"O": 63, "Y": 22}}, {"branches": 1, "range_cm-1": [476, 505], "kinetic_energy_percent": {"O": 75, "V": 21}}, {"branches": 8, "range_cm-1": [744, 952], "kinetic_energy_percent": {"O": 78, "V": 12, "Cr": 10}}], "zero_point_energy_meV_per_atom": 71.7, "vibrational_free_energy_meV_per_atom": {"50 K": 72, "100 K": 70, "200 K": 61, "298 K": 45, "600 K": -40, "1000 K": -207}, "vibrational_entropy_J_per_K_mol_atoms": {"50 K": 0.9, "100 K": 4.5, "200 K": 12.6, "298 K": 19.3, "600 K": 33.9, "1000 K": 45.9}, "isochoric_heat_capacity_J_per_K_mol_atoms": {"50 K": 2.5, "100 K": 8.2, "200 K": 15.1, "298 K": 18.5, "600 K": 22.7, "1000 K": 24.1}, "isochoric_specific_heat_at_298_K_J_per_g_K": 0.544, "mean_on_site_force_constant_N_per_m": {"Y": 206, "Cr": 732, "V": 817, "O": 241}, "rms_displacement_along_one_axis_at_298_K_Å": {"Y": 0.069, "Cr": 0.067, "V": 0.065, "O": 0.095}, "rms_displacement_along_one_axis_at_0_K_Å": {"Y": 0.035, "Cr": 0.037, "V": 0.037, "O": 0.061}, "rms_displacement_by_axis_at_298_K_Å": {"Y": {"a": 0.062, "b": 0.072, "c": 0.071}, "Cr": {"a": 0.058, "b": 0.07, "c": 0.072}, "V": {"a": 0.055, "b": 0.07, "c": 0.07}, "O": {"a": 0.083, "b": 0.1, "c": 0.1}}}, "ground_state": {"method": "r²SCAN+U", "program": "dft", "energy_above_hull_meV_per_atom": 1, "magnetic_order": "ferromagnetic", "kind_of_order_is_decided_in_this_method": false}, "notes_on_the_results": {"notes": ["For the interpolation, each force constant, apart from the dipoles' part, which is summed by Ewald's method, is shared among its pair's periodic images, with weights that fall as the seventh power of their distance, and the shares are then adjusted to meet Born and Huang's conditions of rotational invariance and zero stress. That leaves the modes at the superlattice's own wavevectors as they were calculated.", "The zone's boundary is listed only where a wave doubles the cell. The softest mode there has 48% of its kinetic energy on Y, 26% on O, 14% on Cr and 12% on V.", "The forces are those of its calculated ferromagnetic order at 0 K.", "Its d or f orbitals are ordered, and how its modes split depends on which of their states the search found.", "The dispersion's lines are in the reciprocal axes of the conventional cell, and run from Γ up to the wave that doubles the primitive cell. A point with * is interpolated, which is least sure for the lowest branches, and can make a real mode imaginary, or an imaginary one real. At ζ = 0 the longitudinal modes have their shift for that direction.", "The remaining notes are on the crystal's structure and ground state.", "The crystal's relaxation began in space group I-4m2 with 12 atoms in the primitive cell, and didn't keep that symmetry.", "The magnetic order is undecided, since the lowest states are too close to rank with confidence.", "The gap depends on the order: in r²SCAN+U and on the same k-points, another state, with opposed spins and no net moment, has a gap that is 0.15 eV wider.", "In our tests on oxides of tetravalent or pentavalent Cr, so narrow a gap in r²SCAN with a U was typically a quarter of HSE06's. So it may be several times too narrow, though the only one that we could set against measurement was too wide."]}, "run_times": {"this_property": ["r²SCAN+U single point, 87 runs (spin-polarised): from 20 s (12 atoms, 360 k-points) to 1.8 min (24 atoms, 180 k-points) on 16 vCPUs (AMD EPYC), summing to 1.8 h.", "PBEsol+U single point, 5 runs (12 atoms, spin-polarised): from 7 s (32 k-points, light settings) to 28 s (256 k-points) on 4 vCPUs (AMD EPYC), summing to 65 s.", "PBEsol+U search for the lowest filling of the orbitals, 2 runs (12 atoms, 3×3×3 k-mesh, spin-polarised, light settings): 7 to 21 s each on 4 vCPUs (AMD EPYC).", "PBEsol+U relaxation, 2 runs (12 atoms, spin-polarised): 12 s (240 k-points, 2 steps) and 20 s (5×5×5 k-mesh, 7 steps) on 16 vCPUs (AMD EPYC).", "PBEsol+U single point with band energies (12 atoms, 240 k-points, bands at 151 k-points, spin-polarised): 19 s on 16 vCPUs (AMD EPYC).", "PBEsol+U single point with band energies (12 atoms, 240 k-points, bands at 24 k-points, spin-polarised): 25 s on 4 vCPUs (AMD EPYC).", "PBEsol+U DFPT permittivity and Born charges with their ground state (12 atoms, 240 k-points, further k-points of its own for the field's response, spin-polarised): 37 s on 16 vCPUs (AMD EPYC).", "phonopy, phonon spectrum and thermal properties from given force constants (12 atoms): 6 s on 4 vCPUs (AMD EPYC).", "phonopy, phonon spectrum and thermal properties from given force constants (12 atoms): 30 s on 1 vCPU (Intel Xeon).", "phonopy, phonon density of states from given force constants (12 atoms): 12 s on 1 vCPU (Intel Xeon).", "phonopy, phonon dispersion from given force constants (12 atoms): 1 s on 1 vCPU (Intel Xeon).", "Together these used 29 vCPU-hours."]}}